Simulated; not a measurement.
{"formula": "ZrCoSi2", "space_group": "Immm", "property": "electric field gradients and quadrupole couplings", "method": {"name": "r²SCAN", "program": "dft", "known_error": "In our tests on 74 crystals, 83 quadrupole couplings of various elements lay typically 10% from the measured ones, and within 25% four times in five, though small ones can be far off."}, "notes": ["The gradients are for atoms at rest. Vzz is the tensor's principal value of largest size. A coupling is the size of eQVzz/h, for the isotope's tabulated quadrupole moment Q (Stone, IAEA, INDC(NDS)-0833, 2021). A site's number counts its element's sites in the structure's order.", "The remaining notes are on the crystal's structure and ground state.", "r²SCAN puts the magnetic metals Cr, Fe and Co too low in energy beside many of their compounds, so one that has been made can seem unstable, most of all where that element is among its competing phases."], "structure": {"cell": {"a": 3.862, "b": 8.102, "c": 14.879}, "sites": [["Zr", "4g", 0, 0.2324, 0], ["Zr", "4i", 0, 0, 0.2055], ["Co", "8l", 0, 0.2488, 0.3542], ["Si", "4i", 0, 0, 0.4182], ["Si", "4j", 0.5, 0, 0.0771], ["Si", "8l", 0, 0.3359, 0.2004]], "relaxed_in": "r²SCAN", "starting_structure": "a calculated one from the Alexandria database"}, "values": {"sites": {"Zr1": {"Vzz_1e21_V_per_m2": 6.99, "asymmetry": 0.53, "isotope": "91Zr", "quadrupole_coupling_size_MHz": 29.8, "highest_NQR_line_MHz": 8.5}, "Zr2": {"Vzz_1e21_V_per_m2": -4.91, "asymmetry": 0.17, "isotope": "91Zr", "quadrupole_coupling_size_MHz": 20.9, "highest_NQR_line_MHz": 6.23}, "Co": {"Vzz_1e21_V_per_m2": 1.46, "asymmetry": 0.29, "Vzz_axis": "at 85° to its shortest bond (to Si)", "isotope": "59Co", "quadrupole_coupling_size_MHz": 14.8, "highest_NQR_line_MHz": 3.15}, "Si1": {"Vzz_1e21_V_per_m2": -6.24, "asymmetry": 0.5}, "Si2": {"Vzz_1e21_V_per_m2": -1.72, "asymmetry": 0.73}, "Si3": {"Vzz_1e21_V_per_m2": 5.06, "asymmetry": 0.21}}}, "ground_state": {"method": "r²SCAN", "program": "dft", "energy_above_hull_meV_per_atom": 34, "magnetic_order": "none"}, "notes_on_the_results": {"notes": ["By Löwdin's projections, Co's d orbitals hold 8.07 electrons, and dxy + dx²−y² − (dxz + dyz)/2 − dz² is +0.03, with z along the axis of Vzz. These counts move charge from anions to cations, so they compare only between sites with like neighbours, and to about 0.03 electron. A positive imbalance makes Vzz more positive, but uneven p orbitals, which aren't counted, often outweigh it.", "At Zr1, Zr2, Si1, Si2 and Si3, a coarser mesh of k-points may change the gradient by up to a quarter, or by 0.04 × 10²¹ V/m² where it is small."]}, "run_times": {"this_property": ["r²SCAN single point with electric field gradients, 2 runs (16 atoms): 11 s (400 k-points) and 21 s (960 k-points) on 16 vCPUs (AMD EPYC).", "r²SCAN single point (16 atoms, 400 k-points): 16 s on 16 vCPUs (AMD EPYC).", "Together these used 13 vCPU-minutes."]}}